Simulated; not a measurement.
{"material": "amorphous SiO₂/largely crystalline HfO₂ with an oxide layer of 75% Na and 25% Li", "family": "dipole layers between amorphous silica and largely crystalline hafnia", "design": {"dopant": "Li", "codopant": "Na", "share": 75}, "added_cations_1e14_per_cm2": {"Li": 1.81, "Na": 5.44}, "method": "Learned potentials made this structure. NEP89 quenched the two films, and PET-MAD relaxed them, and then, with every mass set to 25 u, melted the middle of the stack at 5000 K, held it at 3200 K for 4.5 ps, cooled it to 1400 K in 9 ps and then to 100 K, and relaxed it. r²SCAN at 500 eV (PAW, Γ point, dipole correction) then relaxed it for up to 12 steps, towards 0.12 eV/Å. Atoms tagged 0 stayed where the potentials put them, and those tagged 2 moved as one body. The undoped stacks' and crystalline oxides' values were calculated beforehand in the DFT code, with the same PAW files. A threshold shift is the vacuum step of a blank, which is the same stack with a layer of HfO₂, less this stack's.", "check_against_measurements": "This method missed its check: for six elements, differences between mean shifts were 0.32 V off, where 0.25 was allowed and predicting no change gives 0.44. That supports a large change's direction, and not its size. The other quantities are unchecked. No measured shift was compared for Li. No measured shift was compared for Na.", "limits": "There is no silicon channel, gate metal or fixed charge, and the layer was put at the interface by hand. The potentials have no explicit long-range electrostatics. PET-MAD's energies favour large dipoles more than r²SCAN's do, so it probably exaggerates differences between layers. The slab's free faces can set its gap. The melt's height is fixed by an assumed volume for each oxide, which the added thickness mostly repeats.", "note": "This is one small glass. Its step scatters from glass to glass by 0.6 to 1.2 V, depending on the layer, so only the mean of many is a prediction. A state's shares are as the DFT code divides it among the atoms, and another division would give other shares.", "zero_of_the_shifts": "The blank only adds HfO₂ to HfO₂, which should shift nothing, yet its vacuum step lies 0.26 ± 0.05 V from that of the stack with no layer, for an unknown cause. So the zero of these shifts is unsure by about that much, and those from the blank were mostly more negative than the measured ones.", "threshold_shift_of_all_cells_V": {"mean": -1.454, "standard_error": 0.088, "cells": 125, "mean_from_the_stack_with_no_layer": -1.189}, "r2SCAN": {"vacuum_step_hafnia_less_silica_eV": -0.842, "slab_gap_eV": 4.209, "highest_filled_state_shares": {"Si": 0.03, "O": 0.94, "Hf": 0.01, "Na": 0.02, "Li": 0.0}, "lowest_empty_state_shares": {"Si": 0.0, "O": 0.42, "Hf": 0.57, "Na": 0.0, "Li": 0.0}, "threshold_shift_V": -0.852, "largest_force_left_eV_per_angstrom": 0.093, "dopants": {"Li": {"effective_coordination_number": 2.58, "oxygen_bond_angstrom": 1.973, "share_of_its_oxygens_on_Si": 1.0, "share_of_its_oxygens_on_Hf": 0.2}, "Na": {"effective_coordination_number": 3.88, "oxygen_bond_angstrom": 2.41, "share_of_its_oxygens_on_Si": 0.7, "share_of_its_oxygens_on_Hf": 0.4}}, "Si_O_Si_bridges": 41, "oxygens_on_one_Si": 14, "O_O_bonds": 0}, "structure_from_the_learned_potentials": {"cell_angstrom": [10.5, 10.5, 28.0], "elements": "Si O O O O O Si O O O O O Si Si O Si O O O Si O O O Si O Si Si Si O O Si Si O Si Si Si O O O Si Si O Si O O Si O O O O O Si O Si O O O O Si O Si O Si O O O O O O O O O O O O O O O Hf Hf O O O O O Hf Hf Hf Hf O O O O O O O Hf O Hf Hf O Hf O Hf Hf O O O O O Hf O O O O O O Hf O O O Hf O O Hf Hf O Hf O O Hf O Hf Hf O Hf O O O O O O Hf Hf Na Na Na O Li Na Li Na O Na O O", "tags": "110111110011111110000100100001110110001000001000001010101010001011100111111222121221212111212211212222212221112112122112121111122212212211122211111111111111", "positions_angstrom": [[9.814, 2.598, 11.47], [2.435, 7.294, 13.006], [5.498, 1.942, 7.781], [4.679, 7.281, 11.549], [8.75, 1.6, 12.25], [3.45, 8.346, 9.57], [2.55, 7.02, 9.32], [1.5, 6.644, 16.536], [8.62, 5.064, 6.681], [3.021, 6.167, 7.987], [3.655, 1.495, 12.484], [8.887, 3.725, 10.766], [4.79, 8.509, 10.483], [7.185, 1.824, 12.741], [5.96, 5.496, 13.926], [1.418, 8.45, 13.678], [7.376, 5.514, 11.751], [2.45, 4.68, 5.778], [6.457, 4.384, 8.01], [3.416, 8.642, 6.242], [3.221, 0.674, 7.421], [8.242, 5.823, 9.246], [1.993, 8.897, 7.038], [6.089, 3.212, 6.958], [2.219, 9.058, 14.986], [8.752, 9.887, 7.303], [2.376, 6.126, 6.472], [6.188, 8.374, 7.793], [5.011, 3.895, 5.955], [3.941, 1.569, 9.895], [3.348, 6.357, 12.036], [4.651, 1.086, 11.328], [9.232, 0.253, 6.004], [8.71, 5.35, 10.756], [5.237, 6.428, 15.006], [0.744, 7.982, 7.564], [3.233, 3.182, 7.773], [9.786, 8.64, 7.475], [1.029, 7.598, 9.099], [7.53, 5.58, 7.797], [8.826, 3.444, 6.582], [0.48, 1.343, 7.621], [0.002, 1.269, 6.061], [3.533, 9.895, 5.212], [2.501, 6.13, 10.624], [3.462, 3.5, 6.174], [7.404, 2.807, 6.111], [4.726, 8.61, 7.175], [8.807, 0.345, 8.622], [3.287, 2.171, 5.267], [8.571, 5.467, 14.212], [3.953, 1.818, 8.322], [0.603, 3.054, 12.268], [2.821, 0.724, 5.814], [3.66, 4.872, 12.448], [9.991, 2.781, 5.654], [6.125, 1.804, 11.426], [9.069, 2.975, 8.124], [7.339, 4.987, 13.303], [6.768, 6.92, 7.375], [9.789, 1.638, 8.681], [0.836, 6.633, 6.634], [2.279, 5.412, 15.662], [7.237, 9.408, 7.129], [4.813, 9.941, 11.253], [10.378, 1.715, 10.17], [1.071, 9.504, 12.55], [3.229, 7.18, 5.561], [1.272, 0.677, 5.3], [9.962, 6.06, 11.371], [6.307, 6.49, 16.315], [6.043, 8.463, 9.423], [0.972, 4.993, 18.75], [8.971, 5.413, 19.145], [4.103, 7.559, 17.002], [10.166, 5.337, 22.739], [2.109, 5.342, 22.778], [7.677, 3.594, 20.97], [2.692, 3.702, 18.343], [0.961, 0.087, 22.359], [6.221, 8.686, 18.334], [10.203, 3.586, 20.782], [2.11, 8.836, 22.779], [6.305, 5.436, 18.804], [4.91, 5.348, 22.72], [0.538, 0.256, 18.686], [3.541, 8.841, 21.244], [9.892, 3.526, 18.492], [10.099, 6.134, 15.287], [3.621, 5.399, 19.135], [4.912, 1.848, 22.722], [1.042, 2.324, 18.524], [10.203, 7.088, 20.782], [4.952, 7.093, 20.762], [9.005, 1.69, 19.169], [6.242, 1.17, 18.49], [8.794, 5.344, 21.266], [7.623, 3.491, 17.751], [8.793, 1.844, 21.266], [0.961, 7.089, 22.361], [7.679, 7.096, 20.971], [6.202, 0.096, 22.354], [4.911, 8.846, 22.718], [2.501, 8.729, 16.927], [0.962, 3.588, 22.361], [2.423, 0.088, 20.961], [4.951, 3.592, 20.766], [3.721, 8.792, 19.177], [4.653, 3.474, 17.404], [2.276, 4.04, 16.48], [6.203, 3.595, 22.353], [9.64, 4.508, 16.705], [1.002, 8.574, 18.35], [7.351, 5.346, 22.783], [3.719, 1.967, 19.191], [2.425, 3.592, 20.964], [10.166, 8.845, 22.738], [5.943, 8.803, 16.316], [9.816, 0.243, 17.229], [2.113, 1.838, 22.778], [4.535, 10.171, 16.572], [6.203, 7.096, 22.351], [3.782, 5.762, 15.205], [0.035, 7.785, 14.261], [4.976, 6.983, 18.707], [7.797, 5.473, 17.415], [2.38, 0.096, 17.808], [3.542, 1.841, 21.247], [7.354, 1.848, 22.788], [7.675, 0.098, 20.972], [5.903, 3.239, 18.788], [7.351, 8.847, 22.784], [3.541, 5.343, 21.246], [4.413, 0.137, 18.573], [2.422, 7.091, 20.959], [8.793, 8.847, 21.265], [8.945, 8.999, 19.19], [1.195, 5.21, 14.456], [6.736, 0.828, 13.872], [4.95, 0.094, 20.765], [10.171, 1.838, 22.735], [10.201, 0.085, 20.779], [0.069, 6.806, 18.587], [8.008, 10.439, 18.215], [5.446, 4.229, 11.16], [5.772, 2.049, 15.604], [10.437, 8.168, 11.131], [7.143, 3.378, 13.276], [0.632, 4.994, 12.474], [8.964, 10.428, 14.719], [2.739, 3.262, 12.752], [4.184, 9.915, 13.757], [9.235, 6.985, 17.019], [1.596, 0.898, 11.69], [7.487, 9.968, 16.336], [5.273, 7.987, 14.561]]}, "structure_after_r2SCAN": {"cell_angstrom": [10.5, 10.5, 28.0], "elements": "Si O O O O O Si O O O O O Si Si O Si O O O Si O O O Si O Si Si Si O O Si Si O Si Si Si O O O Si Si O Si O O Si O O O O O Si O Si O O O O Si O Si O Si O O O O O O O O O O O O O O O Hf Hf O O O O O Hf Hf Hf Hf O O O O O O O Hf O Hf Hf O Hf O Hf Hf O O O O O Hf O O O O O O Hf O O O Hf O O Hf Hf O Hf O O Hf O Hf Hf O Hf O O O O O O Hf Hf Na Na Na O Li Na Li Na O Na O O", "tags": "110111110011111110000100100001110110001000001000001010101010001011100111111222121221212111212211212222212221112112122112121111122212212211122211111111111111", "positions_angstrom": [[9.866, 2.596, 11.46], [2.567, 7.316, 12.974], [5.498, 1.942, 7.781], [4.77, 7.237, 11.495], [8.808, 1.59, 12.238], [3.47, 8.339, 9.581], [2.563, 7.017, 9.328], [1.679, 6.635, 16.475], [8.62, 5.064, 6.681], [3.021, 6.167, 7.987], [3.734, 1.509, 12.481], [8.944, 3.73, 10.758], [4.823, 8.502, 10.477], [7.237, 1.82, 12.704], [6.081, 5.509, 13.902], [1.56, 8.475, 13.62], [7.491, 5.56, 11.744], [2.45, 4.68, 5.778], [6.457, 4.384, 8.01], [3.416, 8.642, 6.242], [3.221, 0.674, 7.421], [8.267, 5.819, 9.229], [1.993, 8.897, 7.038], [6.089, 3.212, 6.958], [2.364, 9.08, 14.929], [8.752, 9.887, 7.303], [2.376, 6.126, 6.472], [6.188, 8.374, 7.793], [5.011, 3.895, 5.955], [3.962, 1.542, 9.891], [3.441, 6.345, 12.011], [4.703, 1.075, 11.314], [9.232, 0.253, 6.004], [8.788, 5.358, 10.721], [5.387, 6.468, 14.978], [0.744, 7.982, 7.564], [3.233, 3.182, 7.773], [9.786, 8.64, 7.475], [1.047, 7.601, 9.099], [7.53, 5.58, 7.797], [8.826, 3.444, 6.582], [0.48, 1.343, 7.621], [0.002, 1.269, 6.061], [3.533, 9.895, 5.212], [2.538, 6.119, 10.63], [3.462, 3.5, 6.174], [7.404, 2.807, 6.111], [4.726, 8.61, 7.175], [8.807, 0.345, 8.622], [3.287, 2.171, 5.267], [8.683, 5.427, 14.204], [3.953, 1.818, 8.322], [0.662, 3.051, 12.245], [2.821, 0.724, 5.814], [3.737, 4.859, 12.429], [9.991, 2.781, 5.654], [6.188, 1.781, 11.382], [9.069, 2.975, 8.124], [7.45, 4.991, 13.276], [6.768, 6.92, 7.375], [9.789, 1.638, 8.681], [0.836, 6.633, 6.634], [2.446, 5.405, 15.592], [7.237, 9.408, 7.129], [4.848, 9.929, 11.253], [10.406, 1.709, 10.156], [1.182, 9.53, 12.504], [3.229, 7.18, 5.561], [1.272, 0.677, 5.3], [10.071, 6.061, 11.281], [6.49, 6.52, 16.272], [6.07, 8.479, 9.415], [1.208, 4.979, 18.664], [9.203, 5.404, 19.036], [4.322, 7.582, 16.9], [10.416, 5.335, 22.636], [2.359, 5.341, 22.675], [7.927, 3.593, 20.867], [2.913, 3.695, 18.253], [1.211, 0.086, 22.256], [6.446, 8.751, 18.232], [10.453, 3.585, 20.679], [2.36, 8.835, 22.675], [6.549, 5.437, 18.724], [5.16, 5.347, 22.617], [0.75, 0.238, 18.587], [3.791, 8.84, 21.141], [10.133, 3.517, 18.387], [10.268, 6.114, 15.184], [3.864, 5.411, 19.028], [5.162, 1.846, 22.619], [1.274, 2.315, 18.427], [10.453, 7.087, 20.679], [5.202, 7.092, 20.658], [9.236, 1.677, 19.063], [6.46, 1.187, 18.354], [9.044, 5.343, 21.163], [7.833, 3.475, 17.616], [9.043, 1.843, 21.163], [1.211, 7.088, 22.258], [7.929, 7.095, 20.868], [6.452, 0.095, 22.251], [5.161, 8.844, 22.615], [2.696, 8.724, 16.857], [1.212, 3.587, 22.258], [2.673, 0.087, 20.857], [5.201, 3.59, 20.662], [3.952, 8.778, 19.069], [4.878, 3.504, 17.316], [2.473, 4.026, 16.396], [6.453, 3.594, 22.25], [9.882, 4.502, 16.616], [1.211, 8.57, 18.277], [7.601, 5.345, 22.68], [3.965, 1.969, 19.09], [2.675, 3.59, 20.86], [10.416, 8.843, 22.635], [6.18, 8.838, 16.217], [10.041, 0.231, 17.115], [2.362, 1.836, 22.675], [4.772, 10.205, 16.464], [6.453, 7.095, 22.247], [3.933, 5.801, 15.146], [0.184, 7.784, 14.19], [5.206, 6.976, 18.593], [8.012, 5.449, 17.317], [2.602, 0.088, 17.721], [3.792, 1.84, 21.143], [7.603, 1.846, 22.685], [7.925, 0.096, 20.869], [6.121, 3.254, 18.693], [7.6, 8.846, 22.681], [3.791, 5.342, 21.143], [4.638, 0.13, 18.472], [2.672, 7.09, 20.856], [9.043, 8.846, 21.162], [9.189, 9.014, 19.084], [1.37, 5.198, 14.38], [6.776, 0.83, 13.833], [5.2, 0.093, 20.662], [10.42, 1.837, 22.632], [10.451, 0.083, 20.676], [0.294, 6.787, 18.468], [8.222, 10.446, 18.129], [5.551, 4.195, 11.259], [6.147, 1.792, 15.79], [10.435, 8.209, 11.163], [7.214, 3.391, 13.182], [0.817, 4.997, 12.276], [9.274, 10.53, 14.72], [2.838, 3.248, 12.834], [4.33, 10.088, 13.85], [9.431, 6.972, 16.916], [1.695, 0.927, 11.623], [7.682, 10.062, 16.231], [5.458, 8.016, 14.494]]}, "run_times": ["melt and quench of 2 cells with the learned potential PET-MAD, 64 runs (156 atoms): 2,071 to 7,393 s each on 4 vCPUs (AMD EPYC, Intel Xeon).", "r²SCAN relaxation, 126 runs (156 atoms): 105 to 1,042 s each on 16 vCPUs (AMD EPYC, Intel Xeon).", "HSE06 single point, 4 runs (156 atoms): 309 to 415 s each on 16 vCPUs (AMD EPYC)."]}